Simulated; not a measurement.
{"formula": "ScAu2Zn3", "space_group": "P6/mmm", "property": "Mössbauer parameters", "of": {"nucleus": "197Au"}, "method": {"name": "r²SCAN", "program": "dft", "known_error": "Those of linear gold(I) were 11 to 38% too small, and those of square-planar gold(III) up to 1.9 mm/s off, most of all where the measured one is near zero."}, "notes": ["Spin–orbit coupling is left out, which can move the gradients at and beside Au. In our tests it moved some heavy elements' by next to nothing, and Bi's in Bi₂Se₃ by over half.", "The line was fitted to shifts from −1.47 to +2.45 mm/s, so one outside that range may be further off."], "values": {"sites": {"Au": {"isomer_shift_mm_per_s": null, "quadrupole_splitting_mm_per_s": -0.53, "Vzz_1e21_V_per_m2": -5.0, "asymmetry": 0, "Vzz_axis": "along c"}}}, "structure": {"cell": {"a": 5.126, "c": 4.457}, "sites": [["Sc", "1a", 0, 0, 0], ["Au", "2c", "1/3", "2/3", 0], ["Zn", "3g", 0.5, 0, 0.5]], "relaxed_in": "r²SCAN", "starting_structure": "a calculated one from the Alexandria database"}, "ground_state": {"method": "r²SCAN", "program": "dft", "energy_above_hull_meV_per_atom": 25, "magnetic_order": "none"}, "notes_on_the_results": {"notes": ["The parameters are for atoms at rest. Velocities are for the γ ray of 77.3 keV. The splitting has the sign of eQVzz, for the ground level's tabulated quadrupole moment Q of +547 mb (Stone, IAEA, INDC(NDS)-0833, 2021).", "At Au the isomer shift comes out as +2.93 mm/s.", "By Löwdin's projections in the DFT code, Au's d orbitals hold 9.69 electrons, and dxy + dx²−y² − (dxz + dyz)/2 − dz² is −0.01, with z along the axis of Vzz. These counts move charge from anions to cations, so they compare only between sites with like neighbours, and to about 0.03 electron. A positive imbalance makes Vzz more positive, but uneven p orbitals, which aren't counted, often outweigh it.", "The isomer shift is against a source in Pt, from the density at the nucleus by a straight line that is fitted to the measured shifts of 12 sites. It misses those by nearly a fifth of their range, so the shift isn't given as a value."]}, "run_times": {"this_property": ["r²SCAN single point with electric field gradients (6 atoms, 4,608 k-points): 29 s on 4 vCPUs (Intel Xeon).", "r²SCAN single point with electric field gradients on a coarser k-mesh as a check (6 atoms, 2,058 k-points): 22 s on 4 vCPUs (Intel Xeon).", "r²SCAN single point (6 atoms, 1,100 k-points): 10 s on 4 vCPUs (AMD EPYC).", "Together these used 4.1 vCPU-minutes."]}}